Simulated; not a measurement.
{"material": "amorphous Mg₀.₇Be₀.₃O₁ on 4H-SiC", "family": "amorphous insulators on GaN and silicon carbide", "design": {"channel": "4H-SiC", "host": "Mg", "guest": "Be", "share": 0.3, "nitrogen": 0}, "what": "one periodic stack of amorphous Mg₀.₇Be₀.₃O₁ and 4H-SiC(0001), with two interfaces", "formula": "Be19Mg45C120H24O76Si120", "method": "Quenched from the melt with the learned potential PET-MAD, and partly relaxed in r²SCAN with the channel's inner planes held. The barriers use this stack's line-up, HSE06 edges for the channel, and dielectric-dependent PBE0 edges for the vibrating glass. The channel is two mirrored halves, whose backs are capped with hydrogen and face each other across a gap.", "check_against_measurements": {"summary": "Barriers for holes were compared with 18 photoemission values from three groups, mostly of simple oxides on GaN. A change of insulator within one group's values was 0.63 eV off, against 1.03 eV for predicting no change, but among the metal oxides alone it was hardly better than predicting no change. Barriers for electrons failed the same check (1.6 eV off, no better than no change), and oxynitrides, the interface's own dipole and the other properties are unchecked.", "properties": {"barrier for holes": {"bar": "missed, with an error in a change of 0.63 eV, where 0.5 was allowed and predicting no change gives 1.03", "least_change_taken_as_resolved": "0.65 eV"}}, "failed": {"barrier for electrons": "an error in a change of 1.63 eV, against a bar of 0.50 and 1.60 for predicting no change"}}, "known_limit": "Against 12 measured cases on GaN and SiC, ten of this method's conduction edges were within about 0.8 eV, as often high as low. MgO's was about 3 eV too low, and that of an oxide of Al and Ti 1.5 eV too high. So a change in the barrier for electrons between insulators was no better than predicting none.", "caveats": ["By our own rule, a cell is partly crystallised if its cations' strongest Bragg peak is over half a perfect crystal's. Glassy ones have 0.15 to 0.4 of it, and some lie between.", "The hybrid's gaps of these glasses can miss those of real films by about 2 eV either way. Silica's is 9.9 eV against a measured 8.9 (Afanas'ev and Stesmans, 2000), and MgO's barriers on GaN are 2.3 eV for holes and 0.1 for electrons, against a measured 1.2 and 2.8 (Supardan and colleagues, 2019)."], "why_null": "On GaN, this method put the conduction edge about 3 eV too low for MgO, and 1.5 eV too high for an oxide of Al and Ti, so it gives no barrier for electrons for insulators like those.", "quench_ps": 13.8, "partly_crystallised": false, "strongest_bragg_peak_of_the_cations": 0.168, "barriers_ev": {"electrons": null, "holes": 2.756}, "r2scan_gap_at_one_k_point_ev": 2.814, "largest_force_left_ev_angstrom": 0.13, "structure_from_learned_potential": {"lattice_angstrom": [[9.228, 5.328, 0.0], [-9.228, 5.328, 0.0], [0.0, 0.0, 44.665]], "sites_fractional": [["Si", 0.0017, 0.5011, 0.6128], ["Si", 0.1687, 0.8338, 0.6135], ["Si", 0.9983, 0.0004, 0.6141], ["Si", 0.1648, 0.3297, 0.6137], ["Si", 0.3342, 0.6676, 0.6132], ["Si", 0.3353, 0.1665, 0.6147], ["Si", 0.5027, 0.501, 0.6145], ["Si", 0.6663, 0.8363, 0.614], ["Si", 0.5037, 0.0024, 0.6144], ["Si", 0.6661, 0.3348, 0.6144], ["Si", 0.836, 0.6719, 0.6126], ["Si", 0.8334, 0.1677, 0.6125], ["C", 0.1681, 0.6672, 0.599], ["C", 0.3366, 0.0009, 0.6003], ["C", 0.1668, 0.1648, 0.6002], ["C", 0.334, 0.4991, 0.6005], ["C", 0.5003, 0.835, 0.5996], ["C", 0.5008, 0.3347, 0.6], ["C", 0.667, 0.6692, 0.6002], ["C", 0.8329, 0.0007, 0.5994], ["C", 0.667, 0.169, 0.5998], ["C", 0.8332, 0.5019, 0.6001], ["C", 0.0025, 0.8363, 0.5995], ["C", 0.0004, 0.3331, 0.5992], ["Si", 0.167, 0.6668, 0.557], ["Si", 0.3342, 0.0002, 0.5575], ["Si", 0.1666, 0.1661, 0.5575], ["Si", 0.3334, 0.4996, 0.5575], ["Si", 0.4999, 0.8339, 0.5572], ["Si", 0.5001, 0.3336, 0.5575], ["Si", 0.6664, 0.667, 0.5574], ["Si", 0.8332, 0.9999, 0.5571], ["Si", 0.6662, 0.167, 0.5572], ["Si", 0.8329, 0.5002, 0.5573], ["Si", 0.0006, 0.8341, 0.5571], ["Si", 0.0001, 0.3331, 0.557], ["C", 0.1667, 0.5, 0.5432], ["C", 0.3333, 0.8333, 0.5432], ["C", 0.1667, 1.0, 0.5432], ["C", 0.3333, 0.3333, 0.5432], ["C", 0.5, 0.6667, 0.5432], ["C", 0.5, 0.1667, 0.5432], ["C", 0.6667, 0.5, 0.5432], ["C", 0.8333, 0.8333, 0.5432], ["C", 0.6667, 1.0, 0.5432], ["C", 0.8333, 0.3333, 0.5432], ["C", 0.0, 0.6667, 0.5432], ["C", 0.0, 0.1667, 0.5432], ["Si", 0.1667, 0.5, 0.5008], ["Si", 0.3333, 0.8333, 0.5008], ["Si", 0.1667, 1.0, 0.5008], ["Si", 0.3333, 0.3333, 0.5008], ["Si", 0.5, 0.6667, 0.5008], ["Si", 0.5, 0.1667, 0.5008], ["Si", 0.6667, 0.5, 0.5008], ["Si", 0.8333, 0.8333, 0.5008], ["Si", 0.6667, 1.0, 0.5008], ["Si", 0.8333, 0.3333, 0.5008], ["Si", 0.0, 0.6667, 0.5008], ["Si", 0.0, 0.1667, 0.5008], ["C", 0.1667, 0.6667, 0.4867], ["C", 0.3333, 0.0, 0.4867], ["C", 0.1667, 0.1667, 0.4867], ["C", 0.3333, 0.5, 0.4867], ["C", 0.5, 0.8333, 0.4867], ["C", 0.5, 0.3333, 0.4867], ["C", 0.6667, 0.6667, 0.4867], ["C", 0.8333, 0.0, 0.4867], ["C", 0.6667, 0.1667, 0.4867], ["C", 0.8333, 0.5, 0.4867], ["C", 0.0, 0.8333, 0.4867], ["C", 0.0, 0.3333, 0.4867], ["Si", 0.1667, 0.6667, 0.4444], ["Si", 0.3333, 0.0, 0.4444], ["Si", 0.1667, 0.1667, 0.4444], ["Si", 0.3333, 0.5, 0.4444], ["Si", 0.5, 0.8333, 0.4444], ["Si", 0.5, 0.3333, 0.4444], ["Si", 0.6667, 0.6667, 0.4444], ["Si", 0.8333, 0.0, 0.4444], ["Si", 0.6667, 0.1667, 0.4444], ["Si", 0.8333, 0.5, 0.4444], ["Si", 0.0, 0.8333, 0.4444], ["Si", 0.0, 0.3333, 0.4444], ["C", 1.0, 0.5, 0.4305], ["C", 0.1667, 0.8333, 0.4305], ["C", 0.0, 0.0, 0.4305], ["C", 0.1667, 0.3333, 0.4305], ["C", 0.3333, 0.6667, 0.4305], ["C", 0.3333, 0.1667, 0.4305], ["C", 0.5, 0.5, 0.4305], ["C", 0.6667, 0.8333, 0.4305], ["C", 0.5, 1.0, 0.4305], ["C", 0.6667, 0.3333, 0.4305], ["C", 0.8333, 0.6667, 0.4305], ["C", 0.8333, 0.1667, 0.4305], ["Si", 1.0, 0.5, 0.3881], ["Si", 0.1667, 0.8333, 0.3881], ["Si", 0.0, 0.0, 0.3881], ["Si", 0.1667, 0.3333, 0.3881], ["Si", 0.3333, 0.6667, 0.3881], ["Si", 0.3333, 0.1667, 0.3881], ["Si", 0.5, 0.5, 0.3881], ["Si", 0.6667, 0.8333, 0.3881], ["Si", 0.5, 1.0, 0.3881], ["Si", 0.6667, 0.3333, 0.3881], ["Si", 0.8333, 0.6667, 0.3881], ["Si", 0.8333, 0.1667, 0.3881], ["C", 0.1667, 0.6667, 0.3739], ["C", 0.3333, 0.0, 0.3739], ["C", 0.1667, 0.1667, 0.3739], ["C", 0.3333, 0.5, 0.3739], ["C", 0.5, 0.8333, 0.3739], ["C", 0.5, 0.3333, 0.3739], ["C", 0.6667, 0.6667, 0.3739], ["C", 0.8333, 0.0, 0.3739], ["C", 0.6667, 0.1667, 0.3739], ["C", 0.8333, 0.5, 0.3739], ["C", 0.0, 0.8333, 0.3739], ["C", 0.0, 0.3333, 0.3739], ["H", 0.1667, 0.6667, 0.35], ["H", 0.3333, 0.0, 0.35], ["H", 0.1667, 0.1667, 0.35], ["H", 0.3333, 0.5, 0.35], ["H", 0.5, 0.8333, 0.35], ["H", 0.5, 0.3333, 0.35], ["H", 0.6667, 0.6667, 0.35], ["H", 0.8333, 0.0, 0.35], ["H", 0.6667, 0.1667, 0.35], ["H", 0.8333, 0.5, 0.35], ["H", 0.0, 0.8333, 0.35], ["H", 0.0, 0.3333, 0.35], ["Si", 1.0, 0.5016, 0.0011], ["Si", 0.1635, 0.8308, 0.9995], ["Si", 0.0041, 0.0031, 0.9995], ["Si", 0.1688, 0.3381, 0.9996], ["Si", 0.331, 0.6664, 0.9996], ["Si", 0.3378, 0.1673, 0.0001], ["Si", 0.5013, 0.5043, 0.9992], ["Si", 0.6678, 0.8392, 0.9992], ["Si", 0.4999, 0.0031, 0.9991], ["Si", 0.6627, 0.3315, 0.9999], ["Si", 0.8306, 0.6694, 0.9987], ["Si", 0.8337, 0.1693, 0.0004], ["C", 0.1661, 0.6675, 0.0143], ["C", 0.3316, 0.9981, 0.0136], ["C", 0.1694, 0.169, 0.0131], ["C", 0.3343, 0.5026, 0.0141], ["C", 0.4996, 0.8357, 0.0129], ["C", 0.5001, 0.3362, 0.0139], ["C", 0.6668, 0.6713, 0.0135], ["C", 0.8365, 0.0027, 0.0133], ["C", 0.666, 0.167, 0.0144], ["C", 0.8309, 0.5011, 0.0131], ["C", 0.9993, 0.8347, 0.0134], ["C", 0.0007, 0.3353, 0.0141], ["Si", 0.1668, 0.6669, 0.0565], ["Si", 0.333, 0.9994, 0.0562], ["Si", 0.1672, 0.167, 0.0561], ["Si", 0.3336, 0.5005, 0.0563], ["Si", 0.5, 0.8338, 0.0559], ["Si", 0.5, 0.334, 0.0563], ["Si", 0.6667, 0.6675, 0.056], ["Si", 0.8339, 0.0001, 0.0562], ["Si", 0.6663, 0.1665, 0.0564], ["Si", 0.8325, 0.5002, 0.056], ["Si", 0.9997, 0.8336, 0.0561], ["Si", 0.0002, 0.3338, 0.0564], ["C", 0.1667, 0.5, 0.0703], ["C", 0.3333, 0.8333, 0.0703], ["C", 0.1667, 1.0, 0.0703], ["C", 0.3333, 0.3333, 0.0703], ["C", 0.5, 0.6667, 0.0703], ["C", 0.5, 0.1667, 0.0703], ["C", 0.6667, 0.5, 0.0703], ["C", 0.8333, 0.8333, 0.0703], ["C", 0.6667, 1.0, 0.0703], ["C", 0.8333, 0.3333, 0.0703], ["C", 0.0, 0.6667, 0.0703], ["C", 0.0, 0.1667, 0.0703], ["Si", 0.1667, 0.5, 0.1127], ["Si", 0.3333, 0.8333, 0.1127], ["Si", 0.1667, 1.0, 0.1127], ["Si", 0.3333, 0.3333, 0.1127], ["Si", 0.5, 0.6667, 0.1127], ["Si", 0.5, 0.1667, 0.1127], ["Si", 0.6667, 0.5, 0.1127], ["Si", 0.8333, 0.8333, 0.1127], ["Si", 0.6667, 1.0, 0.1127], ["Si", 0.8333, 0.3333, 0.1127], ["Si", 0.0, 0.6667, 0.1127], ["Si", 0.0, 0.1667, 0.1127], ["C", 0.1667, 0.6667, 0.1269], ["C", 0.3333, 0.0, 0.1269], ["C", 0.1667, 0.1667, 0.1269], ["C", 0.3333, 0.5, 0.1269], ["C", 0.5, 0.8333, 0.1269], ["C", 0.5, 0.3333, 0.1269], ["C", 0.6667, 0.6667, 0.1269], ["C", 0.8333, 0.0, 0.1269], ["C", 0.6667, 0.1667, 0.1269], ["C", 0.8333, 0.5, 0.1269], ["C", 0.0, 0.8333, 0.1269], ["C", 0.0, 0.3333, 0.1269], ["Si", 0.1667, 0.6667, 0.1691], ["Si", 0.3333, 0.0, 0.1691], ["Si", 0.1667, 0.1667, 0.1691], ["Si", 0.3333, 0.5, 0.1691], ["Si", 0.5, 0.8333, 0.1691], ["Si", 0.5, 0.3333, 0.1691], ["Si", 0.6667, 0.6667, 0.1691], ["Si", 0.8333, 0.0, 0.1691], ["Si", 0.6667, 0.1667, 0.1691], ["Si", 0.8333, 0.5, 0.1691], ["Si", 0.0, 0.8333, 0.1691], ["Si", 0.0, 0.3333, 0.1691], ["C", 1.0, 0.5, 0.1831], ["C", 0.1667, 0.8333, 0.1831], ["C", 0.0, 0.0, 0.1831], ["C", 0.1667, 0.3333, 0.1831], ["C", 0.3333, 0.6667, 0.1831], ["C", 0.3333, 0.1667, 0.1831], ["C", 0.5, 0.5, 0.1831], ["C", 0.6667, 0.8333, 0.1831], ["C", 0.5, 1.0, 0.1831], ["C", 0.6667, 0.3333, 0.1831], ["C", 0.8333, 0.6667, 0.1831], ["C", 0.8333, 0.1667, 0.1831], ["Si", 1.0, 0.5, 0.2255], ["Si", 0.1667, 0.8333, 0.2255], ["Si", 0.0, 0.0, 0.2255], ["Si", 0.1667, 0.3333, 0.2255], ["Si", 0.3333, 0.6667, 0.2255], ["Si", 0.3333, 0.1667, 0.2255], ["Si", 0.5, 0.5, 0.2255], ["Si", 0.6667, 0.8333, 0.2255], ["Si", 0.5, 1.0, 0.2255], ["Si", 0.6667, 0.3333, 0.2255], ["Si", 0.8333, 0.6667, 0.2255], ["Si", 0.8333, 0.1667, 0.2255], ["C", 0.1667, 0.6667, 0.2396], ["C", 0.3333, 0.0, 0.2396], ["C", 0.1667, 0.1667, 0.2396], ["C", 0.3333, 0.5, 0.2396], ["C", 0.5, 0.8333, 0.2396], ["C", 0.5, 0.3333, 0.2396], ["C", 0.6667, 0.6667, 0.2396], ["C", 0.8333, 0.0, 0.2396], ["C", 0.6667, 0.1667, 0.2396], ["C", 0.8333, 0.5, 0.2396], ["C", 0.0, 0.8333, 0.2396], ["C", 0.0, 0.3333, 0.2396], ["H", 0.1667, 0.6667, 0.2636], ["H", 0.3333, 0.0, 0.2636], ["H", 0.1667, 0.1667, 0.2636], ["H", 0.3333, 0.5, 0.2636], ["H", 0.5, 0.8333, 0.2636], ["H", 0.5, 0.3333, 0.2636], ["H", 0.6667, 0.6667, 0.2636], ["H", 0.8333, 0.0, 0.2636], ["H", 0.6667, 0.1667, 0.2636], ["H", 0.8333, 0.5, 0.2636], ["H", 0.0, 0.8333, 0.2636], ["H", 0.0, 0.3333, 0.2636], ["Mg", 0.9854, 0.0755, 0.7509], ["Mg", 0.4024, 0.0448, 0.8755], ["O", 0.0265, 0.6596, 0.915], ["O", 0.6454, 0.125, 0.8046], ["Be", 0.1543, 0.8058, 0.8996], ["Mg", 0.0141, 0.6812, 0.6755], ["O", 0.7323, 0.4385, 0.8119], ["Mg", 0.4327, 0.935, 0.7631], ["O", 0.9107, 0.1692, 0.7795], ["Mg", 0.8419, 0.1664, 0.8732], ["O", 0.8161, 0.9884, 0.8496], ["Mg", 0.3281, 0.3236, 0.6746], ["O", 0.182, 0.5, 0.8784], ["O", 0.7016, 0.6906, 0.8297], ["O", 0.7872, 0.8828, 0.74], ["O", 0.519, 0.0036, 0.6525], ["Mg", 0.2069, 0.4396, 0.8364], ["Mg", 0.1687, 0.4987, 0.6726], ["Mg", 0.9955, 0.1194, 0.817], ["O", 0.1708, 0.8275, 0.6499], ["Mg", 0.5946, 0.4758, 0.8401], ["O", 0.1572, 0.3197, 0.6505], ["Mg", 0.8358, 0.6667, 0.8025], ["Mg", 0.8542, 0.0285, 0.9412], ["Be", 0.071, 0.6523, 0.9477], ["O", 0.6598, 0.8472, 0.651], ["Be", 0.2482, 0.7811, 0.7225], ["Mg", 0.9867, 0.8347, 0.9382], ["O", 0.9076, 0.3374, 0.8464], ["Mg", 0.6261, 0.7198, 0.8783], ["Mg", 0.9865, 0.4834, 0.882], ["O", 0.1557, 0.6524, 0.7014], ["O", 0.3092, 0.331, 0.9124], ["Mg", 0.8308, 0.3313, 0.6757], ["Mg", 0.3371, 0.8367, 0.6723], ["Mg", 0.9543, 0.9791, 0.8808], ["Mg", 0.3527, 0.6958, 0.8822], ["O", 0.3519, 0.1627, 0.9633], ["O", 0.5239, 0.3796, 0.761], ["Mg", 0.9788, 0.16, 0.6786], ["O", 0.5077, 0.518, 0.9628], ["Mg", 0.0273, 0.696, 0.7571], ["Mg", 0.2954, 0.2103, 0.8338], ["Mg", 0.5145, 0.6672, 0.8121], ["Mg", 0.3758, 0.6061, 0.7357], ["O", 0.3749, 0.8396, 0.8062], ["O", 0.9481, 0.8181, 0.6989], ["O", 0.9982, 0.5055, 0.9638], ["O", 0.5092, 0.1807, 0.9126], ["Be", 0.6612, 0.9034, 0.7211], ["O", 0.015, 0.0106, 0.9612], ["O", 0.8434, 0.6882, 0.65], ["Be", 0.6807, 0.0021, 0.6642], ["Mg", 0.963, 0.514, 0.8222], ["O", 0.6664, 0.336, 0.6516], ["O", 0.8221, 0.1586, 0.6497], ["Mg", 0.3452, 0.5067, 0.9394], ["Mg", 0.0439, 0.3876, 0.7712], ["O", 0.1781, 0.1728, 0.7928], ["O", 0.0669, 0.7277, 0.8002], ["O", 0.9607, 0.901, 0.8171], ["Mg", 0.7642, 0.4468, 0.7334], ["O", 0.9796, 0.9917, 0.6512], ["O", 0.5078, 0.7753, 0.7109], ["O", 0.3247, 0.6641, 0.963], ["O", 0.2496, 0.7436, 0.7556], ["O", 0.2733, 0.9978, 0.8369], ["Be", 0.7952, 0.8655, 0.8247], ["Be", 0.6808, 0.8137, 0.7673], ["O", 0.1388, 0.8063, 0.9626], ["O", 0.3372, 0.6698, 0.6504], ["O", 0.0543, 0.9141, 0.7496], ["O", 0.611, 0.5079, 0.7148], ["Be", 0.4896, 0.3557, 0.7263], ["O", 0.3455, 0.1719, 0.6509], ["O", 0.49, 0.6926, 0.9136], ["Be", 0.2183, 0.7046, 0.7945], ["O", 0.8096, 0.6492, 0.7562], ["O", 0.3732, 0.0637, 0.7826], ["O", 0.1309, 0.2279, 0.8503], ["O", 0.3238, 0.9367, 0.7093], ["O", 0.639, 0.5378, 0.8846], ["Mg", 0.3329, 0.3598, 0.7785], ["O", 0.2192, 0.4125, 0.7515], ["Be", 0.6489, 0.2039, 0.8969], ["O", 0.8268, 0.6808, 0.9621], ["O", 0.4972, 0.0126, 0.9619], ["Mg", 0.486, 0.3452, 0.8968], ["Be", 0.1664, 0.3476, 0.7183], ["Mg", 0.4731, 0.8338, 0.9414], ["Be", 0.6295, 0.5671, 0.7502], ["Mg", 0.6975, 0.5156, 0.6752], ["O", 0.6486, 0.3084, 0.9633], ["Mg", 0.6593, 0.6837, 0.9395], ["O", 0.8709, 0.5116, 0.6965], ["O", 0.4974, 0.7511, 0.8509], ["Mg", 0.598, 0.9505, 0.8337], ["O", 0.3959, 0.4494, 0.8197], ["O", 0.5509, 0.651, 0.7654], ["Mg", 0.8302, 0.3358, 0.9455], ["Mg", 0.0786, 0.8283, 0.843], ["O", 0.6224, 0.1007, 0.869], ["O", 0.7334, 0.0352, 0.6977], ["O", 0.0168, 0.3593, 0.7017], ["Mg", 0.1453, 0.3049, 0.8903], ["O", 0.5121, 0.5049, 0.6519], ["Mg", 0.1968, 0.0377, 0.7153], ["Mg", 0.6984, 0.2668, 0.8381], ["Mg", 0.2033, 0.192, 0.9444], ["O", 0.3108, 0.474, 0.6983], ["O", 0.0869, 0.901, 0.8895], ["O", 0.8355, 0.1732, 0.9638], ["Be", 0.005, 0.4964, 0.7147], ["Be", 0.3577, 0.9739, 0.8115], ["Mg", 0.8516, 0.6523, 0.8895], ["O", 0.384, 0.2318, 0.7076], ["O", 0.3119, 0.8469, 0.8954], ["Be", 0.7334, 0.0738, 0.7822], ["O", 0.4882, 0.2674, 0.8536], ["O", 0.809, 0.3147, 0.903], ["O", 0.695, 0.8947, 0.7973], ["O", 0.1788, 0.3429, 0.9633], ["Be", 0.6835, 0.1149, 0.7207], ["O", 0.9577, 0.4864, 0.7491], ["O", 0.6663, 0.2411, 0.7112], ["Be", 0.8926, 0.8139, 0.7327], ["Mg", 0.4912, 0.6566, 0.676], ["Mg", 0.4889, 0.1601, 0.6816], ["O", 0.0045, 0.499, 0.649], ["Be", 0.4976, 0.1641, 0.9489], ["O", 0.8142, 0.8108, 0.908], ["Be", 0.9111, 0.8441, 0.6679], ["Mg", 0.5646, 0.2498, 0.7866], ["O", 0.637, 0.0176, 0.7496], ["O", 0.1, 0.1702, 0.7136], ["Mg", 0.1471, 0.9781, 0.7889], ["O", 0.9615, 0.137, 0.9049], ["O", 0.1482, 0.5331, 0.8048], ["O", 0.9585, 0.6267, 0.8569], ["O", 0.6714, 0.8559, 0.9618]]}, "structure_after_r2scan": {"lattice_angstrom": [[9.228, 5.328, 0.0], [-9.228, 5.328, 0.0], [0.0, 0.0, 44.665]], "sites_fractional": [["Si", 0.0013, 0.4998, 0.6128], ["Si", 0.1684, 0.833, 0.6139], ["Si", 0.998, 0.9992, 0.6142], ["Si", 0.1644, 0.3285, 0.6138], ["Si", 0.3335, 0.6665, 0.6133], ["Si", 0.3349, 0.1657, 0.6145], ["Si", 0.5023, 0.4998, 0.6145], ["Si", 0.6658, 0.8351, 0.6141], ["Si", 0.5031, 0.0013, 0.6144], ["Si", 0.6658, 0.3339, 0.6143], ["Si", 0.8358, 0.6706, 0.6126], ["Si", 0.8329, 0.1666, 0.6126], ["C", 0.1677, 0.6665, 0.5991], ["C", 0.3359, 0.9999, 0.6004], ["C", 0.1665, 0.1639, 0.6002], ["C", 0.3336, 0.4984, 0.6006], ["C", 0.4998, 0.834, 0.5997], ["C", 0.5005, 0.334, 0.5999], ["C", 0.6669, 0.6683, 0.6002], ["C", 0.8327, 0.9998, 0.5994], ["C", 0.6667, 0.1679, 0.5998], ["C", 0.8332, 0.501, 0.6], ["C", 0.0024, 0.8354, 0.5996], ["C", 1.0, 0.3321, 0.5993], ["Si", 0.167, 0.6667, 0.5572], ["Si", 0.3341, 0.9999, 0.5577], ["Si", 0.1665, 0.1658, 0.5576], ["Si", 0.3333, 0.4994, 0.5577], ["Si", 0.4998, 0.8336, 0.5574], ["Si", 0.5, 0.3335, 0.5575], ["Si", 0.6663, 0.6669, 0.5575], ["Si", 0.8332, 0.9998, 0.5572], ["Si", 0.6661, 0.1668, 0.5573], ["Si", 0.8329, 0.5, 0.5574], ["Si", 0.0007, 0.834, 0.5573], ["Si", 0.0001, 0.3329, 0.5571], ["C", 0.1667, 0.5, 0.5432], ["C", 0.3333, 0.8333, 0.5432], ["C", 0.1667, 1.0, 0.5432], ["C", 0.3333, 0.3333, 0.5432], ["C", 0.5, 0.6667, 0.5432], ["C", 0.5, 0.1667, 0.5432], ["C", 0.6667, 0.5, 0.5432], ["C", 0.8333, 0.8333, 0.5432], ["C", 0.6667, 1.0, 0.5432], ["C", 0.8333, 0.3333, 0.5432], ["C", 0.0, 0.6667, 0.5432], ["C", 0.0, 0.1667, 0.5432], ["Si", 0.1667, 0.5, 0.5008], ["Si", 0.3333, 0.8333, 0.5008], ["Si", 0.1667, 1.0, 0.5008], ["Si", 0.3333, 0.3333, 0.5008], ["Si", 0.5, 0.6667, 0.5008], ["Si", 0.5, 0.1667, 0.5008], ["Si", 0.6667, 0.5, 0.5008], ["Si", 0.8333, 0.8333, 0.5008], ["Si", 0.6667, 1.0, 0.5008], ["Si", 0.8333, 0.3333, 0.5008], ["Si", 0.0, 0.6667, 0.5008], ["Si", 0.0, 0.1667, 0.5008], ["C", 0.1667, 0.6667, 0.4867], ["C", 0.3333, 0.0, 0.4867], ["C", 0.1667, 0.1667, 0.4867], ["C", 0.3333, 0.5, 0.4867], ["C", 0.5, 0.8333, 0.4867], ["C", 0.5, 0.3333, 0.4867], ["C", 0.6667, 0.6667, 0.4867], ["C", 0.8333, 0.0, 0.4867], ["C", 0.6667, 0.1667, 0.4867], ["C", 0.8333, 0.5, 0.4867], ["C", 0.0, 0.8333, 0.4867], ["C", 0.0, 0.3333, 0.4867], ["Si", 0.1667, 0.6667, 0.4444], ["Si", 0.3333, 0.0, 0.4444], ["Si", 0.1667, 0.1667, 0.4444], ["Si", 0.3333, 0.5, 0.4444], ["Si", 0.5, 0.8333, 0.4444], ["Si", 0.5, 0.3333, 0.4444], ["Si", 0.6667, 0.6667, 0.4444], ["Si", 0.8333, 0.0, 0.4444], ["Si", 0.6667, 0.1667, 0.4444], ["Si", 0.8333, 0.5, 0.4444], ["Si", 0.0, 0.8333, 0.4444], ["Si", 0.0, 0.3333, 0.4444], ["C", 1.0, 0.5, 0.4305], ["C", 0.1667, 0.8333, 0.4305], ["C", 0.0, 0.0, 0.4305], ["C", 0.1667, 0.3333, 0.4305], ["C", 0.3333, 0.6667, 0.4305], ["C", 0.3333, 0.1667, 0.4305], ["C", 0.5, 0.5, 0.4305], ["C", 0.6667, 0.8333, 0.4305], ["C", 0.5, 1.0, 0.4305], ["C", 0.6667, 0.3333, 0.4305], ["C", 0.8333, 0.6667, 0.4305], ["C", 0.8333, 0.1667, 0.4305], ["Si", 1.0, 0.5, 0.3881], ["Si", 0.1667, 0.8333, 0.3881], ["Si", 0.0, 0.0, 0.3881], ["Si", 0.1667, 0.3333, 0.3881], ["Si", 0.3333, 0.6667, 0.3881], ["Si", 0.3333, 0.1667, 0.3881], ["Si", 0.5, 0.5, 0.3881], ["Si", 0.6667, 0.8333, 0.3881], ["Si", 0.5, 1.0, 0.3881], ["Si", 0.6667, 0.3333, 0.3881], ["Si", 0.8333, 0.6667, 0.3881], ["Si", 0.8333, 0.1667, 0.3881], ["C", 0.1667, 0.6667, 0.3739], ["C", 0.3333, 0.0, 0.3739], ["C", 0.1667, 0.1667, 0.3739], ["C", 0.3333, 0.5, 0.3739], ["C", 0.5, 0.8333, 0.3739], ["C", 0.5, 0.3333, 0.3739], ["C", 0.6667, 0.6667, 0.3739], ["C", 0.8333, 0.0, 0.3739], ["C", 0.6667, 0.1667, 0.3739], ["C", 0.8333, 0.5, 0.3739], ["C", 0.0, 0.8333, 0.3739], ["C", 0.0, 0.3333, 0.3739], ["H", 0.1667, 0.6667, 0.35], ["H", 0.3333, 0.0, 0.35], ["H", 0.1667, 0.1667, 0.35], ["H", 0.3333, 0.5, 0.35], ["H", 0.5, 0.8333, 0.35], ["H", 0.5, 0.3333, 0.35], ["H", 0.6667, 0.6667, 0.35], ["H", 0.8333, 0.0, 0.35], ["H", 0.6667, 0.1667, 0.35], ["H", 0.8333, 0.5, 0.35], ["H", 0.0, 0.8333, 0.35], ["H", 0.0, 0.3333, 0.35], ["Si", 0.9994, 0.5004, 0.0009], ["Si", 0.1626, 0.8294, 0.9997], ["Si", 0.0034, 0.0015, 0.9996], ["Si", 0.1682, 0.3368, 0.9997], ["Si", 0.33, 0.6647, 0.9997], ["Si", 0.3373, 0.166, 0.0001], ["Si", 0.5004, 0.5027, 0.9993], ["Si", 0.6673, 0.8376, 0.9994], ["Si", 0.4993, 0.0016, 0.9993], ["Si", 0.6619, 0.3301, 0.9999], ["Si", 0.8298, 0.6678, 0.9989], ["Si", 0.8331, 0.168, 0.0004], ["C", 0.1654, 0.6662, 0.0143], ["C", 0.331, 0.9969, 0.0137], ["C", 0.1689, 0.1678, 0.0131], ["C", 0.3337, 0.5012, 0.0142], ["C", 0.499, 0.8342, 0.013], ["C", 0.4996, 0.3351, 0.014], ["C", 0.6661, 0.6697, 0.0136], ["C", 0.8358, 0.0016, 0.0133], ["C", 0.6656, 0.1659, 0.0144], ["C", 0.8304, 0.4999, 0.013], ["C", 0.9987, 0.8335, 0.0135], ["C", 0.0002, 0.3343, 0.0141], ["Si", 0.1666, 0.6666, 0.0564], ["Si", 0.3327, 0.999, 0.0561], ["Si", 0.1672, 0.1668, 0.056], ["Si", 0.3335, 0.5002, 0.0562], ["Si", 0.4998, 0.8334, 0.0559], ["Si", 0.4999, 0.3339, 0.0562], ["Si", 0.6665, 0.6673, 0.056], ["Si", 0.8338, 1.0, 0.0561], ["Si", 0.6663, 0.1663, 0.0563], ["Si", 0.8323, 0.4999, 0.0559], ["Si", 0.9996, 0.8334, 0.056], ["Si", 0.0001, 0.3336, 0.0563], ["C", 0.1667, 0.5, 0.0703], ["C", 0.3333, 0.8333, 0.0703], ["C", 0.1667, 1.0, 0.0703], ["C", 0.3333, 0.3333, 0.0703], ["C", 0.5, 0.6667, 0.0703], ["C", 0.5, 0.1667, 0.0703], ["C", 0.6667, 0.5, 0.0703], ["C", 0.8333, 0.8333, 0.0703], ["C", 0.6667, 1.0, 0.0703], ["C", 0.8333, 0.3333, 0.0703], ["C", 0.0, 0.6667, 0.0703], ["C", 0.0, 0.1667, 0.0703], ["Si", 0.1667, 0.5, 0.1127], ["Si", 0.3333, 0.8333, 0.1127], ["Si", 0.1667, 1.0, 0.1127], ["Si", 0.3333, 0.3333, 0.1127], ["Si", 0.5, 0.6667, 0.1127], ["Si", 0.5, 0.1667, 0.1127], ["Si", 0.6667, 0.5, 0.1127], ["Si", 0.8333, 0.8333, 0.1127], ["Si", 0.6667, 1.0, 0.1127], ["Si", 0.8333, 0.3333, 0.1127], ["Si", 0.0, 0.6667, 0.1127], ["Si", 0.0, 0.1667, 0.1127], ["C", 0.1667, 0.6667, 0.1269], ["C", 0.3333, 0.0, 0.1269], ["C", 0.1667, 0.1667, 0.1269], ["C", 0.3333, 0.5, 0.1269], ["C", 0.5, 0.8333, 0.1269], ["C", 0.5, 0.3333, 0.1269], ["C", 0.6667, 0.6667, 0.1269], ["C", 0.8333, 0.0, 0.1269], ["C", 0.6667, 0.1667, 0.1269], ["C", 0.8333, 0.5, 0.1269], ["C", 0.0, 0.8333, 0.1269], ["C", 0.0, 0.3333, 0.1269], ["Si", 0.1667, 0.6667, 0.1691], ["Si", 0.3333, 0.0, 0.1691], ["Si", 0.1667, 0.1667, 0.1691], ["Si", 0.3333, 0.5, 0.1691], ["Si", 0.5, 0.8333, 0.1691], ["Si", 0.5, 0.3333, 0.1691], ["Si", 0.6667, 0.6667, 0.1691], ["Si", 0.8333, 0.0, 0.1691], ["Si", 0.6667, 0.1667, 0.1691], ["Si", 0.8333, 0.5, 0.1691], ["Si", 0.0, 0.8333, 0.1691], ["Si", 0.0, 0.3333, 0.1691], ["C", 1.0, 0.5, 0.1831], ["C", 0.1667, 0.8333, 0.1831], ["C", 0.0, 0.0, 0.1831], ["C", 0.1667, 0.3333, 0.1831], ["C", 0.3333, 0.6667, 0.1831], ["C", 0.3333, 0.1667, 0.1831], ["C", 0.5, 0.5, 0.1831], ["C", 0.6667, 0.8333, 0.1831], ["C", 0.5, 1.0, 0.1831], ["C", 0.6667, 0.3333, 0.1831], ["C", 0.8333, 0.6667, 0.1831], ["C", 0.8333, 0.1667, 0.1831], ["Si", 1.0, 0.5, 0.2255], ["Si", 0.1667, 0.8333, 0.2255], ["Si", 0.0, 0.0, 0.2255], ["Si", 0.1667, 0.3333, 0.2255], ["Si", 0.3333, 0.6667, 0.2255], ["Si", 0.3333, 0.1667, 0.2255], ["Si", 0.5, 0.5, 0.2255], ["Si", 0.6667, 0.8333, 0.2255], ["Si", 0.5, 1.0, 0.2255], ["Si", 0.6667, 0.3333, 0.2255], ["Si", 0.8333, 0.6667, 0.2255], ["Si", 0.8333, 0.1667, 0.2255], ["C", 0.1667, 0.6667, 0.2396], ["C", 0.3333, 0.0, 0.2396], ["C", 0.1667, 0.1667, 0.2396], ["C", 0.3333, 0.5, 0.2396], ["C", 0.5, 0.8333, 0.2396], ["C", 0.5, 0.3333, 0.2396], ["C", 0.6667, 0.6667, 0.2396], ["C", 0.8333, 0.0, 0.2396], ["C", 0.6667, 0.1667, 0.2396], ["C", 0.8333, 0.5, 0.2396], ["C", 0.0, 0.8333, 0.2396], ["C", 0.0, 0.3333, 0.2396], ["H", 0.1667, 0.6667, 0.2636], ["H", 0.3333, 0.0, 0.2636], ["H", 0.1667, 0.1667, 0.2636], ["H", 0.3333, 0.5, 0.2636], ["H", 0.5, 0.8333, 0.2636], ["H", 0.5, 0.3333, 0.2636], ["H", 0.6667, 0.6667, 0.2636], ["H", 0.8333, 0.0, 0.2636], ["H", 0.6667, 0.1667, 0.2636], ["H", 0.8333, 0.5, 0.2636], ["H", 0.0, 0.8333, 0.2636], ["H", 0.0, 0.3333, 0.2636], ["Mg", 0.9861, 0.0715, 0.7508], ["Mg", 0.4007, 0.0413, 0.8745], ["O", 0.025, 0.6586, 0.9152], ["O", 0.6454, 0.1205, 0.8046], ["Be", 0.1498, 0.8013, 0.8984], ["Mg", 0.0125, 0.6762, 0.675], ["O", 0.7311, 0.433, 0.812], ["Mg", 0.4272, 0.9295, 0.7599], ["O", 0.909, 0.1637, 0.7793], ["Mg", 0.8395, 0.1603, 0.8729], ["O", 0.8131, 0.9816, 0.8496], ["Mg", 0.328, 0.3213, 0.6745], ["O", 0.1805, 0.4948, 0.8788], ["O", 0.7005, 0.6851, 0.8298], ["O", 0.7855, 0.8782, 0.7399], ["O", 0.5182, 0.0025, 0.6527], ["Mg", 0.2067, 0.4356, 0.8365], ["Mg", 0.1675, 0.4954, 0.6725], ["Mg", 0.9939, 0.1137, 0.8166], ["O", 0.1705, 0.8266, 0.6503], ["Mg", 0.5927, 0.4695, 0.8399], ["O", 0.1567, 0.3178, 0.6505], ["Mg", 0.8349, 0.6618, 0.8025], ["Mg", 0.8535, 0.0264, 0.9414], ["Be", 0.0712, 0.6508, 0.9478], ["O", 0.6589, 0.8452, 0.6511], ["Be", 0.2451, 0.7702, 0.7227], ["Mg", 0.9848, 0.8303, 0.9385], ["O", 0.9066, 0.3322, 0.8463], ["Mg", 0.6241, 0.714, 0.8782], ["Mg", 0.9849, 0.4778, 0.8817], ["O", 0.1528, 0.6468, 0.7011], ["O", 0.3077, 0.3263, 0.9123], ["Mg", 0.8305, 0.3289, 0.6753], ["Mg", 0.3363, 0.835, 0.6728], ["Mg", 0.9517, 0.974, 0.8805], ["Mg", 0.3514, 0.6918, 0.8821], ["O", 0.351, 0.1608, 0.9633], ["O", 0.5241, 0.3741, 0.761], ["Mg", 0.9784, 0.1563, 0.6784], ["O", 0.5058, 0.5164, 0.9629], ["Mg", 0.0259, 0.6909, 0.7569], ["Mg", 0.2928, 0.2054, 0.8333], ["Mg", 0.5137, 0.6609, 0.8121], ["Mg", 0.3754, 0.6012, 0.7358], ["O", 0.3752, 0.8344, 0.805], ["O", 0.9446, 0.813, 0.6989], ["O", 0.9969, 0.5033, 0.9637], ["O", 0.5073, 0.1748, 0.9127], ["Be", 0.661, 0.8997, 0.721], ["O", 0.0138, 0.0081, 0.9613], ["O", 0.8437, 0.6857, 0.65], ["Be", 0.6804, 0.9999, 0.6641], ["Mg", 0.9615, 0.5085, 0.8218], ["O", 0.6661, 0.3345, 0.6515], ["O", 0.8215, 0.157, 0.6498], ["Mg", 0.3435, 0.5036, 0.9395], ["Mg", 0.0431, 0.3829, 0.7709], ["O", 0.1766, 0.1672, 0.7925], ["O", 0.0661, 0.7223, 0.7999], ["O", 0.9588, 0.8958, 0.817], ["Mg", 0.763, 0.4422, 0.7332], ["O", 0.9795, 0.9894, 0.6513], ["O", 0.507, 0.7715, 0.7112], ["O", 0.3245, 0.6621, 0.9631], ["O", 0.2467, 0.7311, 0.7554], ["O", 0.2723, 0.9931, 0.8348], ["Be", 0.7936, 0.8599, 0.8246], ["Be", 0.6792, 0.8078, 0.767], ["O", 0.1373, 0.8041, 0.9628], ["O", 0.3359, 0.6681, 0.6506], ["O", 0.0532, 0.9093, 0.7496], ["O", 0.6093, 0.5031, 0.7148], ["Be", 0.4895, 0.3505, 0.7263], ["O", 0.3455, 0.1708, 0.6507], ["O", 0.4895, 0.6903, 0.9136], ["Be", 0.2188, 0.6984, 0.7939], ["O", 0.808, 0.6449, 0.7562], ["O", 0.3731, 0.0583, 0.781], ["O", 0.1291, 0.2233, 0.85], ["O", 0.3232, 0.9279, 0.7113], ["O", 0.6373, 0.5318, 0.8845], ["Mg", 0.3319, 0.3547, 0.7783], ["O", 0.2184, 0.4072, 0.7515], ["Be", 0.6461, 0.1971, 0.8969], ["O", 0.8252, 0.6789, 0.9623], ["O", 0.4963, 0.0095, 0.9621], ["Mg", 0.4847, 0.3398, 0.897], ["Be", 0.166, 0.3439, 0.7182], ["Mg", 0.476, 0.831, 0.9422], ["Be", 0.6288, 0.5618, 0.7502], ["Mg", 0.6965, 0.5139, 0.675], ["O", 0.6476, 0.306, 0.9633], ["Mg", 0.6584, 0.6805, 0.9398], ["O", 0.8697, 0.5082, 0.6966], ["O", 0.4947, 0.7437, 0.8507], ["Mg", 0.5942, 0.9424, 0.833], ["O", 0.3948, 0.443, 0.8197], ["O", 0.5496, 0.6447, 0.7654], ["Mg", 0.8286, 0.3332, 0.9455], ["Mg", 0.0788, 0.824, 0.8424], ["O", 0.6203, 0.0942, 0.8691], ["O", 0.7332, 0.0314, 0.6977], ["O", 0.0152, 0.3548, 0.7017], ["Mg", 0.1436, 0.2989, 0.8901], ["O", 0.5115, 0.5032, 0.652], ["Mg", 0.199, 0.0341, 0.7159], ["Mg", 0.6975, 0.2615, 0.838], ["Mg", 0.2026, 0.1896, 0.9447], ["O", 0.3098, 0.471, 0.6983], ["O", 0.0854, 0.898, 0.8882], ["O", 0.8353, 0.1715, 0.9638], ["Be", 0.0026, 0.4914, 0.7146], ["Be", 0.3584, 0.9685, 0.8098], ["Mg", 0.8494, 0.6475, 0.8892], ["O", 0.3846, 0.2268, 0.7075], ["O", 0.3061, 0.8419, 0.8931], ["Be", 0.7313, 0.068, 0.7819], ["O", 0.4842, 0.2603, 0.8538], ["O", 0.806, 0.31, 0.9029], ["O", 0.6942, 0.8888, 0.797], ["O", 0.1786, 0.3405, 0.9634], ["Be", 0.6842, 0.1119, 0.7206], ["O", 0.9557, 0.4813, 0.7491], ["O", 0.6663, 0.2376, 0.711], ["Be", 0.8913, 0.8099, 0.7326], ["Mg", 0.4904, 0.6557, 0.6757], ["Mg", 0.4932, 0.1626, 0.6804], ["O", 0.0035, 0.4965, 0.6491], ["Be", 0.4964, 0.1602, 0.9491], ["O", 0.8129, 0.8058, 0.9078], ["Be", 0.9119, 0.8412, 0.6677], ["Mg", 0.5641, 0.2423, 0.786], ["O", 0.6361, 0.015, 0.7494], ["O", 0.1008, 0.1668, 0.7135], ["Mg", 0.1474, 0.973, 0.7889], ["O", 0.9589, 0.1317, 0.9047], ["O", 0.1477, 0.5276, 0.8049], ["O", 0.9583, 0.6224, 0.8567], ["O", 0.6711, 0.8532, 0.9619]]}, "definitions": "The barrier for holes is the channel's valence edge less the insulator's, and that for electrons is the insulator's conduction edge less the channel's. By our own rule, the glass's valence edge passes over one filled level for every 20 anions, which in oxides usually puts it 0.2 to 0.7 eV under the highest, and with nitrogen can put it further. Its conduction edge passes over up to as many empty levels that are spread over fewer than ten atoms.", "run_times": ["r²SCAN and HSE06 on the channel's crystal (8 atoms): 8 s on 16 vCPUs (Intel Xeon).", "melt, quench and vibrations of the glass with PET-MAD, 6 runs (140 atoms): 1,816 to 5,240 s each on 4 vCPUs (AMD EPYC, Intel Xeon).", "r²SCAN relaxation of the glass in the DFT code, 6 runs (140 atoms): 173 to 536 s each on 16 vCPUs (AMD EPYC, Intel Xeon).", "levels of the glass in the DFT code, once with HSE06 and twice with dielectric-dependent PBE0, 6 runs (140 atoms): 288 to 560 s each on 16 vCPUs (AMD EPYC, Intel Xeon).", "melt and quench of the insulator on the channel with PET-MAD, 10 runs (308 atoms): 666 to 1,912 s each on 16 vCPUs (AMD EPYC, Intel Xeon).", "r²SCAN relaxation of the stack in the DFT code, 10 runs (404 atoms): 232 to 418 s each on 16 vCPUs (Intel Xeon)."]}